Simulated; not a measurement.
{"formula": "Cu3NiBr8", "space_group": "C2/m", "property": "magnetic ground state among collinear orders", "method": {"name": "r²SCAN+U+rVV10 (U = 3 eV on Cu and 2.4 eV on Ni)", "program": "dft", "known_error": "On oxides and halides with a U in our tests, it told rightly whether a magnet has a net moment or is an antiferromagnet in 158 of 184, missed measured ordered moments by 0.3 μB on average, and gave an order to 10 of 11 that really have none. Its competing phases and elements may have used any of our builds. Put on one zero, their energies agreed within 0.13 meV per atom in nine of ten, but about one magnetic run in fifty ended in another state."}, "notes": ["The moments are spins alone, and a site's is that within a sphere whose radius is about 0.4 of its atom's shortest bond.", "A label such as Cu1 counts that element's sites, in the structure's order.", "In our tests on five chlorides and bromides, the gap in r²SCAN with a U was up to 1.5 eV too narrow.", "Where Cu is beyond divalent, the gap and the moments can be false: r²SCAN with a U gave both to LaCuO₃, whose films are paramagnetic metals (Wang et al., arXiv:2504.07369, 2025)."], "caution": "Some of these results are doubtful; see the notes after them.", "values": {"magnetic_order": "antiferromagnetic", "kind_of_order_is_decided_in_this_method": true, "net_moment_μB_per_formula_unit": 0.0, "site_moments_μB": {"Cu1": [0.47, -0.47], "Cu2": [0.48, -0.48], "Ni": [1.63, -1.63], "Br1": [0.17, -0.17, 0.0], "Br2": [0.2, -0.2, 0.04, -0.04], "Br3": [0.12, -0.12, 0.04, -0.04]}, "list_of_orders": [{"order": "the ground state's order (spins opposed in half of the Cu1–Ni pairs at 3.55 Å, 1/4 of the Cu2–Ni pairs at 3.82 Å and 3/4 of the Cu1–Cu2 pairs at 6.38 Å)", "energy_meV_per_magnetic_atom": -9.4}, {"order": "spins opposed in half of the Cu1–Ni pairs at 3.55 Å, 3/4 of the Cu2–Ni pairs at 3.82 Å and 3/4 of the Cu1–Cu2 pairs at 6.38 Å", "energy_meV_per_magnetic_atom": -7.1}, {"order": "spins opposed in none of the Cu1–Ni pairs at 3.55 Å, none of the Cu2–Ni pairs at 3.82 Å and all of the Cu1–Cu2 pairs at 6.38 Å", "energy_meV_per_magnetic_atom": -6.2}, {"order": "parallel spins", "energy_meV_per_magnetic_atom": 0}, {"order": "spins opposed in all of the Cu1–Ni pairs at 3.55 Å, all of the Cu2–Ni pairs at 3.82 Å and all of the Cu1–Cu2 pairs at 6.38 Å", "energy_meV_per_magnetic_atom": 4.0}, {"order": "Cu opposed to Ni (spins opposed in all of the Cu1–Ni pairs at 3.55 Å, all of the Cu2–Ni pairs at 3.82 Å and none of the Cu1–Cu2 pairs at 6.38 Å)", "energy_meV_per_magnetic_atom": 9.7}]}, "structure": {"cell": {"a": 13.582, "b": 7.053, "c": 7.185, "beta": 122.08}, "sites": [["Cu", "2a", 0, 0, 0], ["Cu", "4e", 0.25, 0.25, 0], ["Ni", "2b", 0, 0.5, 0], ["Br", "4i", 0.2583, 0, 0.2397], ["Br", "4i", 0.2652, 0, 0.7759], ["Br", "8j", 0.005, 0.2437, 0.2445]], "relaxed_in": "r²SCAN+U+rVV10 (U = 3 eV on Cu and 2.4 eV on Ni)", "starting_structure": "a calculated one from the Alexandria database"}, "ground_state": {"method": "r²SCAN+U+rVV10", "program": "dft", "energy_above_hull_meV_per_atom": 15}, "notes_on_the_results": {"notes": ["By their coarse meshes of k-points, the list's energies can be several meV off.", "Spins are opposed in half of the Cu1–Ni pairs at 3.53 Å and in half of the Cu2–Cu2 pairs at 3.53 Å. The spins form (1 1 −1) layers 2.5 Å apart, two up and two down.", "This is the lowest state found from 17 collinear starts. The list's distances and energies, per Cu or Ni atom, are from rougher runs with fewer k-points, on the structure relaxed from parallel spins. With the two compared states relaxed and with the full k-points, this state lies 11.5 meV per Cu or Ni atom below parallel spins. The list leaves out further states, from −6.0 up.", "In its magnetic order, a distortion shifts atoms by up to 0.01 Å, which is averaged out in the structure that is given. Before that averaging, Cu2 has 6 Br (4 at 2.42 to 2.47 and 2 at 2.93 to 2.95 Å).", "The electrons with a U may settle in several states, and this is the lowest that a search found in this cell."]}}